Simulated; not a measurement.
{"formula": "BaSrAs2", "space_group": "P-62m", "property": "lattice thermal conductivity", "of": {"temperature_K": 300}, "method": {"name": "the phonons' Boltzmann equation with three-phonon, four-phonon and isotope scattering, and wave-like tunnelling between branches, on forces from r²SCAN+rVV10", "program": "The DFT code, phono3py 4.13 and FourPhonon 1.3, with our own scripts for the force constants", "known_error": "In our test of r²SCAN near 300 K on 44 crystals that are bonded in three dimensions, it lay typically 13% above single crystals' measured values and 50% above polycrystals', and one in ten was off by a factor of 2."}, "notes": ["Ba and Sr are ordered here on sites with like surroundings, over which a real sample may mix them at random. The conductivity is the ordered model's. Scattering by disorder is left out, so the disordered alloy's may be several times lower, above all where it mixes unlike masses.", "The conductivity is a mean over directions, for the perfect lattice as it is at 0 K, whether or not that survives to this temperature.", "The force constants were fitted to the forces in 90 randomly displaced supercells, with Born charges found by perturbation theory with r²SCAN.", "The strongest bonds set the cubic forces' share, which says little of a loosely held atom.", "The carriers' medians are weighted by the heat that each mode carries, and that of the free path needn't be the product of the other two. These medians follow whichever modes still carry the heat, so more scattering can raise them.", "Branches are counted from the lowest at each wavevector.", "The phonons' mesh has 891 wavevectors, and a listed mode's share of the heat is that of all its equivalent wavevectors together. The modes nearest Γ also stand for the longer waves that the mesh misses, so their shares, and those of the lowest frequencies, depend on the mesh.", "Tunnelling between branches is in the conductivity, and is left out of the shares of the heat and of the medians.", "An element's sites are numbered in the order in which the structure lists them.", "Wavevectors q are in the reciprocal axes of the conventional cell."], "caution": "The crystal's structure or ground state is in some doubt; see the notes after the results.", "values": {"conductivity_W_per_m_K": 3.1, "conductivity_by_axis_W_per_m_K": {"a": 3.0, "b": 3.0, "c": 3.2}, "isotopically_pure_conductivity_W_per_m_K": 3.1, "conductivity_in_100_nm_grains_W_per_m_K": 2.2, "conductivity_by_axis_within_one_100_nm_grain_W_per_m_K": {"a": 2.1, "b": 2.1, "c": 2.5}, "frequency_below_which_heat_is_carried_in_100_nm_grains_cm-1": {"50%": 59, "90%": 110}, "percent_of_heat_by_the_lowest_three_branches_in_100_nm_grains": 50, "lattice_thermal_diffusivity_mm2_per_s": 2.5, "isochoric_heat_capacity_MJ_per_m3_K": 1.21, "heat_carriers": {"median_free_path_nm": 25, "median_speed_km_per_s": 2.0, "median_lifetime_ps": 11, "percent_of_heat_capacity_that_carries_half_the_heat": 2.3}, "frequency_below_which_heat_is_carried_cm-1": {"50%": 49, "90%": 102}, "percent_of_heat_by_frequency_cm-1": {"0 to 20": 18, "20 to 40": 23, "40 to 60": 21, "60 to 80": 18, "80 to 100": 9, "100 to 120": 7, "over 120": 4}, "percent_of_heat_by_branch": {"1": 24, "2": 12, "3": 25, "4": 6, "5": 4, "6": 4, "7 to 36": 24}, "modes_that_carry_the_most_heat": [{"branch": 3, "at": "q = (1/9, 0, 0)", "equivalent_wavevectors": 6, "frequency_cm-1": 19, "speed_km_per_s": 3.7, "lifetime_ps": 85, "percent_of_heat": 5.1}, {"branch": 1, "at": "q = (1/9, 0, 1/11)", "equivalent_wavevectors": 12, "frequency_cm-1": 14, "speed_km_per_s": 2.0, "lifetime_ps": 140, "percent_of_heat": 4.2}, {"branch": 1, "at": "q = (1/9, 0, 0)", "equivalent_wavevectors": 6, "frequency_cm-1": 10, "speed_km_per_s": 2.0, "lifetime_ps": 140, "percent_of_heat": 2.6}, {"branch": 3, "at": "q = (0, 0, 1/11)", "equivalent_wavevectors": 2, "frequency_cm-1": 18, "speed_km_per_s": 3.8, "lifetime_ps": 100, "percent_of_heat": 2.2}, {"branch": 3, "at": "q = (1/9, 0, 1/11)", "equivalent_wavevectors": 12, "frequency_cm-1": 28, "speed_km_per_s": 3.9, "lifetime_ps": 18, "percent_of_heat": 2.1}, {"branch": 3, "at": "q = (1/9, 1/9, 0)", "equivalent_wavevectors": 6, "frequency_cm-1": 33, "speed_km_per_s": 3.7, "lifetime_ps": 38, "percent_of_heat": 1.7}, {"branch": 2, "at": "q = (1/9, 0, 1/11)", "equivalent_wavevectors": 12, "frequency_cm-1": 15, "speed_km_per_s": 2.2, "lifetime_ps": 37, "percent_of_heat": 1.4}, {"branch": 3, "at": "q = (2/9, 1/9, 1/11)", "equivalent_wavevectors": 24, "frequency_cm-1": 53, "speed_km_per_s": 3.3, "lifetime_ps": 11, "percent_of_heat": 1.3}], "heat_capacity_weighted_anharmonic_linewidth_percent_of_frequency": 1.6, "cubic_forces_at_classical_thermal_displacements_percent_of_harmonic": 22, "four_phonon_percent_of_heat_carrying_phonons_scattering": 7, "tunnelling_percent_of_conductivity": 5}, "structure": {"cell": {"a": 8.446, "c": 6.439}, "sites": [["Ba", "3f", 0.3595, 0, 0], ["Sr", "3g", 0.6901, 0, 0.5], ["As", "2e", 0, 0, 0.1976], ["As", "4h", "1/3", "2/3", 0.3052]], "relaxed_in": "r²SCAN+rVV10", "starting_structure": "a calculated one from the Open Quantum Materials Database"}, "ground_state": {"method": "r²SCAN+rVV10", "program": "dft", "energy_above_hull_meV_per_atom": 3, "magnetic_order": "none"}, "notes_on_the_results": {"notes": ["The conductivity would be 7% higher without four-phonon scattering, and unchanged in the relaxation-time approximation.", "Our own correction for the longest sound waves, which phono3py's mesh samples poorly, gives 8% of the conductivity.", "The grains' walls are taken to scatter every phonon. The conductivity in grains includes 0.16 W/(m K) of tunnelling, which was calculated again with the walls' scattering added to the modes' widths. The values by axis within one grain include tunnelling.", "Tunnelling isn't calculated again for the mean values without four-phonon scattering and with one isotope of each element, but is held at 0.16 W/(m K).", "By the fitted force constants, the lowest optical mode at Γ is 77 cm⁻¹, with 78% of its kinetic energy on Ba and 22% on As (13% on As2); and the lowest mode of the waves that double the cell, at M, is 47 cm⁻¹, moving the atoms mostly perpendicular to c, with 42% of its kinetic energy on Ba, 40% on As (33% on As2) and 18% on Sr. A mode can be low because its atoms are heavy, so these shares needn't show which atom is held most loosely.", "A separate calculation of its harmonic spectrum, by frozen waves, found no imaginary mode at its own wavevectors.", "The remaining notes are on the crystal's structure and ground state.", "At its size, the gap in r²SCAN+rVV10 is typically 20 to 40% too narrow, by our tests, and can be under half the real one."]}, "run_times": {"this_property": ["Drawing of randomly displaced supercells: 1 s on 4 vCPUs (AMD EPYC).", "r²SCAN+rVV10 single point, 94 runs: from 9 s (36 atoms, 6 k-points) to 38 s (60 atoms, 9 k-points) on 16 vCPUs (AMD EPYC), summing to 28 min.", "r²SCAN DFPT permittivity and Born charges with their ground state (12 atoms, 80 k-points, 252-point k-mesh for the density and further k-points of its own for the field's response): 90 s on 16 vCPUs (AMD EPYC).", "phono3py and FourPhonon, phonon Boltzmann transport with three-phonon scattering and randomly sampled four-phonon processes, after a fit of force constants to given forces (12 atoms, 891 three-phonon q-points): 4.4 min on 16 vCPUs (AMD EPYC).", "Together these used 8.9 vCPU-hours."]}}